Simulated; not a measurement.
{"material": "amorphous Sc₀.₈Ti₀.₂O₀.₉₇N₀.₄₂ on SiGe", "family": "amorphous insulators on silicon, germanium and other cubic channels", "design": {"channel": "SiGe", "host": "Sc", "guest": "Ti", "share": 0.2, "nitrogen": 0.3}, "what": "one cell of amorphous Sc₀.₈Ti₀.₂O₀.₉₇N₀.₄₂", "formula": "Sc37Ti9N19O45", "method": "Quenched from the melt with the learned potential PET-MAD, which also gave the vibrations, and relaxed with its cell in r²SCAN (our DFT code). The gap with vibrations is from one snapshot, so its difference from the gap at rest is noisy. A gap is at Γ. It passes over one filled level for every 20 anions, and up to as many empty ones that are spread over fewer than ten atoms. The optical permittivity is from r²SCAN in VASP.", "check_against_measurements": {"summary": "This method failed its check, against internal photoemission from one group on 12 channels and photoemission from seven groups on silicon. Between channels, a change in the insulator's conduction edge over the channel's valence edge was 0.68 eV off (root mean square), where 0.5 was allowed and predicting no change gives 0.70. A change of insulator was 0.69 eV off for electrons, against 0.64, and 0.87 for holes, against 0.92. Without silica, both were about twice as far off as predicting no change. Against internal photoemission, the conduction edges of insulators other than silica lay 0.5 eV too low on silicon, on average, and 0.5 eV too high on germanium. Barriers for holes were 0.7 eV too high on average, and Al₂O₃'s and HfO₂'s on silicon 0.9 to 2.3 eV too high. Nine of the alloy channels weren't compared, SiGe among them. The channel's gap, which the barrier for electrons subtracts, is unchecked, as are the density, the permittivity and the bonds.", "properties": {}}, "caveats": ["By our own rule, a cell is partly crystallised if its cations' strongest Bragg peak is over half a perfect crystal's. Glassy ones have 0.15 to 0.4 of it, and some lie between.", "The hybrid's gaps of these glasses can miss those of real films by about 2 eV either way. Silica's is 9.9 eV against a measured 8.9 (Afanas'ev and Stesmans, 2000)."], "quench_ps": 14.4, "partly_crystallised": false, "density_g_cm3": 3.659, "optical_permittivity_zz": 5.22, "gap_ev": {"r2scan": 3.036, "hse06": 3.934, "dielectric_dependent_pbe0": 4.2, "dielectric_dependent_pbe0_with_vibrations": 3.947}, "cations": {"Sc": {"anions_around": 5.568, "median_bond_angstrom": 2.126}, "Ti": {"anions_around": 5.111, "median_bond_angstrom": 1.941}}, "largest_force_left_ev_angstrom": 0.049, "structure_from_learned_potential": {"lattice_angstrom": [[11.163, 0.0, 0.0], [0.0, 11.163, 0.0], [0.0, 0.0, 11.163]], "sites_fractional": [["Sc", 0.8763, 0.7275, 0.8452], ["O", 0.9693, 0.5468, 0.2833], ["O", 0.7857, 0.9625, 0.3963], ["Sc", 0.4412, 0.3002, 0.0976], ["Sc", 0.0682, 0.8999, 0.7598], ["Sc", 0.0803, 0.8853, 0.076], ["O", 0.6685, 0.468, 0.553], ["Sc", 0.3599, 0.932, 0.2134], ["Sc", 0.1257, 0.6262, 0.9034], ["O", 0.2463, 0.549, 0.5306], ["Sc", 0.3966, 0.1804, 0.4597], ["O", 0.9714, 0.0468, 0.0848], ["Ti", 0.7542, 0.3014, 0.1776], ["Sc", 0.8273, 0.9705, 0.9864], ["Sc", 0.3449, 0.0202, 0.7054], ["Sc", 0.2063, 0.6925, 0.6257], ["O", 0.1395, 0.3936, 0.7413], ["Ti", 0.0096, 0.2207, 0.3975], ["Sc", 0.3349, 0.6063, 0.1134], ["O", 0.6145, 0.2881, 0.7146], ["O", 0.9697, 0.876, 0.9194], ["O", 0.9511, 0.1442, 0.6865], ["N", 0.8718, 0.2123, 0.2554], ["Sc", 0.8637, 0.4334, 0.9569], ["O", 0.4476, 0.111, 0.8433], ["O", 0.238, 0.9382, 0.8709], ["Sc", 0.8542, 0.4868, 0.4064], ["N", 0.1754, 0.9845, 0.6309], ["O", 0.3507, 0.286, 0.28], ["N", 0.2656, 0.565, 0.2831], ["O", 0.7072, 0.549, 0.8908], ["O", 0.983, 0.524, 0.5344], ["N", 0.6267, 0.8125, 0.5105], ["Ti", 0.576, 0.0498, 0.1563], ["Sc", 0.2962, 0.0856, 0.9701], ["Sc", 0.482, 0.8084, 0.6169], ["O", 0.7796, 0.4705, 0.1296], ["Ti", 0.4946, 0.4978, 0.5485], ["N", 0.7038, 0.6987, 0.194], ["O", 0.2033, 0.7407, 0.0252], ["Sc", 0.6153, 0.0089, 0.4723], ["O", 0.4617, 0.0008, 0.5667], ["O", 0.5686, 0.172, 0.4124], ["N", 0.849, 0.3702, 0.7721], ["Sc", 0.8877, 0.0226, 0.5525], ["Sc", 0.397, 0.5308, 0.8504], ["Ti", 0.2504, 0.1694, 0.224], ["O", 0.7346, 0.0718, 0.8733], ["Ti", 0.3861, 0.4534, 0.3219], ["O", 0.7025, 0.392, 0.3291], ["Sc", 0.1606, 0.9226, 0.4496], ["N", 0.5475, 0.6336, 0.6911], ["O", 0.3328, 0.7852, 0.5343], ["Sc", 0.1858, 0.3382, 0.9139], ["N", 0.7037, 0.8156, 0.9111], ["O", 0.2448, 0.8425, 0.3082], ["Sc", 0.3539, 0.7098, 0.3671], ["N", 0.011, 0.0541, 0.4114], ["O", 0.2526, 0.2456, 0.0621], ["N", 0.4665, 0.4704, 0.1693], ["O", 0.542, 0.9569, 0.2888], ["N", 0.0505, 0.7093, 0.7508], ["N", 0.5005, 0.9436, 0.038], ["Sc", 0.944, 0.7106, 0.5798], ["N", 0.498, 0.5811, 0.4019], ["N", 0.339, 0.2044, 0.6477], ["O", 0.4604, 0.8758, 0.7817], ["O", 0.7925, 0.6567, 0.6936], ["O", 0.2136, 0.007, 0.12], ["Sc", 0.7233, 0.7989, 0.3477], ["Sc", 0.8824, 0.6478, 0.1583], ["Sc", 0.7854, 0.193, 0.7498], ["Sc", 0.259, 0.3812, 0.5963], ["N", 0.4832, 0.6676, 0.9577], ["O", 0.2872, 0.6706, 0.7962], ["Sc", 0.8905, 0.0181, 0.2572], ["Sc", 0.1337, 0.1605, 0.6685], ["O", 0.2897, 0.0672, 0.3521], ["Sc", 0.5795, 0.7788, 0.0863], ["O", 0.1866, 0.1673, 0.8493], ["Sc", 0.9824, 0.3747, 0.6358], ["O", 0.1046, 0.2393, 0.2525], ["O", 0.7302, 0.1149, 0.5835], ["O", 0.9132, 0.883, 0.6561], ["Sc", 0.9905, 0.2271, 0.1018], ["Ti", 0.4531, 0.2658, 0.7602], ["O", 0.6098, 0.2224, 0.1371], ["Sc", 0.684, 0.2848, 0.4851], ["O", 0.4081, 0.4326, 0.7024], ["N", 0.0929, 0.7459, 0.483], ["Ti", 0.6142, 0.681, 0.8487], ["O", 0.0327, 0.3708, 0.9927], ["O", 0.4225, 0.3431, 0.9113], ["O", 0.8724, 0.3107, 0.4875], ["O", 0.9449, 0.6177, 0.9769], ["Sc", 0.6256, 0.5376, 0.2404], ["O", 0.8273, 0.2698, 0.0273], ["O", 0.2556, 0.5086, 0.9669], ["O", 0.9494, 0.8249, 0.1821], ["Sc", 0.1096, 0.5831, 0.3976], ["Sc", 0.5787, 0.9763, 0.8757], ["Sc", 0.3461, 0.8009, 0.9082], ["N", 0.1147, 0.2814, 0.5189], ["N", 0.4225, 0.3681, 0.4799], ["O", 0.4106, 0.1157, 0.1422], ["Ti", 0.6859, 0.6633, 0.5625], ["O", 0.425, 0.7504, 0.1931], ["N", 0.8015, 0.6622, 0.4406], ["O", 0.7345, 0.9901, 0.1411], ["Sc", 0.7005, 0.4575, 0.7355]]}, "structure_after_r2scan": {"lattice_angstrom": [[11.189, -0.08, -0.223], [-0.08, 11.308, -0.244], [-0.223, -0.244, 11.06]], "sites_fractional": [["Sc", 0.8697, 0.7078, 0.8333], ["O", 0.9957, 0.5663, 0.2659], ["O", 0.7777, 0.9676, 0.3861], ["Sc", 0.4545, 0.312, 0.1023], ["Sc", 0.0452, 0.9004, 0.7529], ["Sc", 0.0811, 0.8914, 0.0549], ["O", 0.6442, 0.429, 0.5622], ["Sc", 0.3542, 0.9386, 0.2243], ["Sc", 0.1227, 0.6117, 0.8934], ["O", 0.2248, 0.5483, 0.5558], ["Sc", 0.3964, 0.2094, 0.4539], ["O", 0.9642, 0.0475, 0.0761], ["Ti", 0.7611, 0.2982, 0.1699], ["Sc", 0.8154, 0.9654, 0.974], ["Sc", 0.3555, 0.0233, 0.6859], ["Sc", 0.2108, 0.7046, 0.6347], ["O", 0.1399, 0.4341, 0.7673], ["Ti", 0.0132, 0.2194, 0.4057], ["Sc", 0.3357, 0.622, 0.1223], ["O", 0.616, 0.2855, 0.7612], ["O", 0.9488, 0.8678, 0.9069], ["O", 0.9529, 0.0936, 0.7119], ["N", 0.8754, 0.2135, 0.2531], ["Sc", 0.8711, 0.4305, 0.9592], ["O", 0.4369, 0.1079, 0.8451], ["O", 0.1958, 0.9316, 0.8962], ["Sc", 0.8808, 0.4757, 0.3654], ["N", 0.1799, 0.9691, 0.6329], ["O", 0.3491, 0.3073, 0.2581], ["N", 0.2925, 0.5871, 0.2986], ["O", 0.7214, 0.5555, 0.8915], ["O", 0.9909, 0.5244, 0.508], ["N", 0.6202, 0.7926, 0.4819], ["Ti", 0.5644, 0.0557, 0.1448], ["Sc", 0.2806, 0.0848, 0.9649], ["Sc", 0.506, 0.8061, 0.6324], ["O", 0.7991, 0.4701, 0.1426], ["Ti", 0.4883, 0.4907, 0.5659], ["N", 0.7117, 0.705, 0.1832], ["O", 0.2019, 0.7405, 0.0342], ["Sc", 0.6121, 0.0139, 0.4614], ["O", 0.4971, 0.9843, 0.588], ["O", 0.5649, 0.181, 0.4207], ["N", 0.8583, 0.365, 0.7657], ["Sc", 0.8807, 0.016, 0.5488], ["Sc", 0.383, 0.5287, 0.8663], ["Ti", 0.2497, 0.1778, 0.2177], ["O", 0.7207, 0.0635, 0.8639], ["Ti", 0.4004, 0.4678, 0.3224], ["O", 0.7096, 0.3862, 0.3223], ["Sc", 0.1492, 0.9166, 0.4501], ["N", 0.5578, 0.6299, 0.6913], ["O", 0.3599, 0.7579, 0.5524], ["Sc", 0.1845, 0.3415, 0.9226], ["N", 0.687, 0.8158, 0.9014], ["O", 0.2806, 0.8529, 0.3474], ["Sc", 0.4076, 0.7268, 0.3794], ["N", 0.0073, 0.0555, 0.4172], ["O", 0.1883, 0.2155, 0.0578], ["N", 0.4813, 0.4841, 0.1711], ["O", 0.5314, 0.9836, 0.2839], ["N", 0.0406, 0.7065, 0.7458], ["N", 0.4811, 0.9434, 0.0345], ["Sc", 0.9412, 0.6946, 0.5714], ["N", 0.525, 0.5709, 0.4176], ["N", 0.3564, 0.2036, 0.6383], ["O", 0.4301, 0.8763, 0.7838], ["O", 0.7972, 0.6236, 0.6691], ["O", 0.2103, 0.0019, 0.1319], ["Sc", 0.7469, 0.7926, 0.344], ["Sc", 0.8961, 0.6583, 0.1485], ["Sc", 0.785, 0.1885, 0.7569], ["Sc", 0.2523, 0.3865, 0.6155], ["N", 0.4763, 0.6682, 0.9638], ["O", 0.2784, 0.6647, 0.8075], ["Sc", 0.8875, 0.0177, 0.2464], ["Sc", 0.1216, 0.1425, 0.6684], ["O", 0.2966, 0.0892, 0.3481], ["Sc", 0.5793, 0.789, 0.0896], ["O", 0.1972, 0.1794, 0.8305], ["Sc", 0.9866, 0.3993, 0.6341], ["O", 0.1076, 0.2454, 0.2703], ["O", 0.7392, 0.1263, 0.5789], ["O", 0.8996, 0.8651, 0.6267], ["Sc", 0.0009, 0.2271, 0.1009], ["Ti", 0.4536, 0.2622, 0.7742], ["O", 0.6114, 0.2228, 0.13], ["Sc", 0.7051, 0.2836, 0.4706], ["O", 0.4149, 0.4282, 0.7174], ["N", 0.093, 0.7497, 0.4843], ["Ti", 0.608, 0.6719, 0.8575], ["O", 0.0328, 0.3761, 0.0022], ["O", 0.3943, 0.3368, 0.9255], ["O", 0.8853, 0.3188, 0.4803], ["O", 0.9498, 0.6157, 0.9709], ["Sc", 0.6459, 0.543, 0.2446], ["O", 0.8295, 0.2686, 0.0192], ["O", 0.2531, 0.5105, 0.9862], ["O", 0.9494, 0.8365, 0.1809], ["Sc", 0.1298, 0.5951, 0.396], ["Sc", 0.5619, 0.9738, 0.8735], ["Sc", 0.3327, 0.8059, 0.9181], ["N", 0.106, 0.2791, 0.5481], ["N", 0.3852, 0.3888, 0.4796], ["O", 0.3984, 0.1354, 0.1213], ["Ti", 0.671, 0.641, 0.5264], ["O", 0.4368, 0.7642, 0.1989], ["N", 0.7897, 0.6307, 0.4134], ["O", 0.7196, 0.9889, 0.129], ["Sc", 0.7094, 0.4573, 0.7345]]}, "run_times": ["r²SCAN and HSE06 on the channel's crystal in our DFT code (8 atoms): 40 s on 16 vCPUs (AMD EPYC).", "melt, quench and vibrations of the glass with PET-MAD, 6 runs (110 atoms): 1,039 to 2,743 s each on 4 vCPUs (AMD EPYC, Intel Xeon).", "r²SCAN relaxation of the glass in our DFT code, 6 runs (110 atoms): 439 to 828 s each on 16 vCPUs (Intel Xeon).", "levels of the glass in our DFT code, once with HSE06 and twice with dielectric-dependent PBE0, 6 runs (110 atoms): 447 to 686 s each on 16 vCPUs (AMD EPYC, Intel Xeon).", "melt and quench of the insulator on the channel with PET-MAD, 10 runs (231 atoms): 838 to 1,572 s each on 16 vCPUs (AMD EPYC, Intel Xeon).", "r²SCAN relaxation of the stack in our DFT code, 10 runs (231 atoms): 245 to 659 s each on 16 vCPUs (AMD EPYC, Intel Xeon)."]}